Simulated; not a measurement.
{"formula": "C22H30CdCl2N10O6S2", "space_group": "P-1", "property": "relaxed structure and formation energy", "method": {"name": "r²SCAN+rVV10", "program": "dft", "known_error": "On molecular and organic crystals with hydrogen in our tests, none with a Hubbard U, it put 14 formation energies 0.1 eV per atom below their measured enthalpies, and made volumes 5% too small, on average. Its competing phases and elements may have used any of our builds. Put on one zero, their energies agreed within 0.13 meV per atom in nine of ten, but about one magnetic run in fifty ended in another state."}, "notes": ["The hull is built from a list of measured and predicted phases of these elements, in the same method. Most of those were relaxed by a learned potential and then loosely by DFT, which in a few left the potential's cell as it was.", "The formation energy leaves out zero-point energy, which matters with so much hydrogen, and in our tests those of compounds rich in N–H bonds lay 0.06 to 0.19 eV per atom below their measured enthalpies.", "The cohesive energy is relative to free atoms, and not to free molecules.", "An organic compound can lie far above the hull and still keep, since its bonds change only over high barriers.", "The groups are judged by their atoms' distances, and leave out bonds to metals.", "A label such as C1 counts that element's sites, in the structure's order.", "Our list of phases has no other structure of this formula, so none was compared."], "caution": "Some of these results are doubtful; see the notes after them.", "structure": {"cell": {"a": 8.735, "b": 9.524, "c": 10.398, "alpha": 98.71, "beta": 112.37, "gamma": 104.67}, "sites": [["Cd", "1a", 0, 0, 0], ["C", "2i", 0.0531, 0.5873, 0.6839], ["C", "2i", 0.0582, 0.4508, 0.7148], ["C", "2i", 0.2196, 0.0435, 0.324], ["C", "2i", 0.2036, 0.7023, 0.708], ["C", "2i", 0.2175, 0.4268, 0.7661], ["C", "2i", 0.2415, 0.7346, 0.0657], ["C", "2i", 0.2886, 0.0305, 0.5682], ["C", "2i", 0.363, 0.6784, 0.7614], ["C", "2i", 0.3712, 0.5397, 0.7879], ["C", "2i", 0.4591, 0.4805, 0.1641], ["C", "2i", 0.4917, 0.2211, 0.5182], ["O", "2i", 0.1222, 0.2846, 0.4325], ["O", "2i", 0.2404, 0.4721, 0.3665], ["O", "2i", 0.24, 0.1003, 0.2289], ["N", "2i", 0.1146, 0.388, 0.3753], ["N", "2i", 0.2778, 0.612, 0.1008], ["N", "2i", 0.3358, 0.0877, 0.4621], ["N", "2i", 0.3704, 0.8503, 0.0755], ["N", "2i", 0.4412, 0.6053, 0.1396], ["H", "2i", 0.0618, 0.6343, 0.3023], ["H", "2i", 0.0999, 0.9494, 0.298], ["H", "2i", 0.1647, 0.9358, 0.5136], ["H", "2i", 0.1755, 0.52, 0.0866], ["H", "2i", 0.194, 0.809, 0.6897], ["H", "2i", 0.2247, 0.3212, 0.7906], ["H", "2i", 0.2734, 0.1192, 0.6375], ["H", "2i", 0.3387, 0.9346, 0.0331], ["H", "2i", 0.3485, 0.3867, 0.1534], ["H", "2i", 0.3921, -0.0065, 0.6365], ["H", "2i", 0.3995, 0.7973, 0.3981], ["H", "2i", 0.4665, 0.3185, 0.5646], ["H", "2i", 0.4897, 0.8402, 0.0935], ["H", "2i", 0.484, 0.7668, 0.7847], ["H", "2i", 0.5251, 0.2437, 0.4313], ["S", "2i", 0.03, 0.7299, 0.0163], ["Cl", "2i", 0.2285, 0.0751, 0.8961]], "relaxed_in": "r²SCAN+rVV10", "before_relaxation": {"source": "a measured one from the Crystallography Open Database", "space_group": "P-1", "cell": {"a": 8.83, "b": 9.692, "c": 10.579, "alpha": 97.81, "beta": 111.19, "gamma": 105.25}, "sites": [["Cd", "1a", 0, 0, 0], ["C", "2i", 0.0725, 0.5786, 0.6904], ["C", "2i", 0.0761, 0.4448, 0.7194], ["C", "2i", 0.2032, 0.0441, 0.322], ["C", "2i", 0.2184, 0.6925, 0.7148], ["C", "2i", 0.2335, 0.4233, 0.7706], ["C", "2i", 0.2382, 0.7346, 0.0629], ["C", "2i", 0.2674, 0.0322, 0.5612], ["C", "2i", 0.3749, 0.6705, 0.7664], ["C", "2i", 0.3829, 0.5347, 0.7922], ["C", "2i", 0.4483, 0.4844, 0.1579], ["C", "2i", 0.4654, 0.2201, 0.5039], ["O", "2i", 0.1003, 0.2933, 0.4188], ["O", "2i", 0.2195, 0.4866, 0.3638], ["O", "2i", 0.2252, 0.096, 0.2273], ["N", "2i", 0.0951, 0.3992, 0.3681], ["N", "2i", 0.2695, 0.6124, 0.0939], ["N", "2i", 0.3113, 0.0907, 0.4551], ["N", "2i", 0.3668, 0.8482, 0.075], ["N", "2i", 0.434, 0.6075, 0.1364], ["H", "2i", 0.0247, 0.6291, 0.2951], ["H", "2i", 0.1019, 0.9656, 0.2973], ["H", "2i", 0.1638, 0.9474, 0.5165], ["H", "2i", 0.1866, 0.5372, 0.0872], ["H", "2i", 0.2118, 0.7826, 0.6969], ["H", "2i", 0.2394, 0.3339, 0.7907], ["H", "2i", 0.2494, 0.1067, 0.6182], ["H", "2i", 0.3488, 0.9273, 0.0555], ["H", "2i", 0.3505, 0.406, 0.1418], ["H", "2i", 0.3599, 0.0037, 0.619], ["H", "2i", 0.4363, 0.8023, 0.4391], ["H", "2i", 0.4527, 0.3005, 0.5583], ["H", "2i", 0.4693, 0.8436, 0.1024], ["H", "2i", 0.4756, 0.7464, 0.7841], ["H", "2i", 0.4816, 0.2478, 0.4247], ["S", "2i", 0.0308, 0.7318, 0.0124], ["Cl", "2i", 0.2324, 0.0794, 0.9059]]}}, "values": {"formation_energy_eV_per_atom": -0.199, "energy_above_hull_meV_per_atom": 299, "cohesive_energy_eV_per_atom": 4.51, "band_gap_eV": 1.98, "gap_is_direct": false, "least_direct_gap_eV": 2.05, "density_g_per_cm3": 1.74, "volume_Å3_per_atom": 10.19, "magnetic_order": "none", "covalent_groups_of_non_metals_per_formula_unit": {"C8H8N4O2S": 2, "C3H7NO": 2}, "dimensions_of_bonding": 0, "is_polar": false, "nearest_neighbours_Å": {"N–H": 1.02, "C–H": 1.08, "O–N": 1.23, "C–O": 1.24, "C–N": 1.29, "C–C": 1.38, "C–S": 1.7, "H–Cl": 2.22, "Cd–O": 2.34}, "neighbours": {"Cd": "2 O at 2.34 Å (180° apart), 2 Cl at 2.61 Å and 2 S at 2.68 Å [CdO₂Cl₂S₂ octahedron, angles 84 to 96°]", "C1": "2 C at 1.39 Å and 1 N at 1.45 Å", "C2, C4, C5 and C8": "1 H at 1.08 to 1.09 Å and 2 C at 1.38 to 1.41 Å (C–C–C 118 to 120°)", "C3": "1 H at 1.10 Å, 1 O at 1.24 Å and 1 N at 1.33 Å (O–C–N 125°)", "C6": "2 N at 1.32 and 1.35 Å (119° apart) and 1 S at 1.70 Å", "C7 and C11": "3 H at 1.09 Å and 1 N at 1.45 Å", "C9": "3 C (1 at 1.40, 1 at 1.41 and 1 at 1.45 Å)", "C10": "1 H at 1.09 Å, 1 N at 1.29 Å and 1 C at 1.45 Å (N–C–C 121°)", "O1 and O2": "1 N at 1.23 Å", "O3": "1 C at 1.24 Å and 1 Cd at 2.34 Å (C–O–Cd 115°)", "N1": "2 O at 1.23 Å (124° apart) and 1 C at 1.45 Å", "N2": "1 H at 1.03 Å, 1 N at 1.35 Å and 1 C at 1.35 Å (N–N–C 121°)", "N3": "3 C (1 at 1.33 and 2 at 1.45 Å)", "N4": "2 H at 1.02 Å (119° apart) and 1 C at 1.32 Å", "N5": "1 C at 1.29 Å and 1 N at 1.35 Å (C–N–N 115°)", "H1, H2, H3, H5, H6, H7, H9, H10, H11, H12, H14 and H15": "1 C at 1.08 to 1.10 Å", "H4": "1 N at 1.03 Å, facing 1 S at 2.37 Å (N–H···S 158°)", "H8": "1 N at 1.02 Å, facing 1 Cl at 2.22 Å (N–H···Cl 167°)", "H13": "1 N at 1.02 Å, facing 1 Cl at 2.34 Å (N–H···Cl 152°)", "S": "1 C at 1.70 Å and 1 Cd at 2.68 Å (C–S–Cd 112°)", "Cl": "1 H at 2.22 Å (bonded to another atom) and 1 Cd at 2.61 Å"}, "lowest_mixture_of_other_formulas": [{"formula": "NH4CH2O2N", "space_group": "Ibam", "share_of_atoms": 0.452, "formation_energy_eV_per_atom": -0.731, "structure_is_from": "the Materials Project"}, {"formula": "C", "share_of_atoms": 0.251}, {"formula": "NH4Cl", "space_group": "P-43m", "share_of_atoms": 0.164, "formation_energy_eV_per_atom": -0.706, "structure_is_from": "the Materials Project"}, {"formula": "C3H6N6", "space_group": "P2_1/c", "share_of_atoms": 0.046, "formation_energy_eV_per_atom": -0.23}, {"formula": "(NH4)2S5", "space_group": "P2_1/c", "share_of_atoms": 0.034, "formation_energy_eV_per_atom": -0.3, "structure_is_from": "the Materials Project"}, {"formula": "CdS", "space_group": "P6_3mc", "share_of_atoms": 0.027, "formation_energy_eV_per_atom": -0.786, "structure_is_from": "the Materials Project"}, {"formula": "(NH4)2S", "space_group": "Fm-3m", "share_of_atoms": 0.025, "formation_energy_eV_per_atom": -0.377, "structure_is_from": "OQMD"}], "energy_above_that_mixture_meV_per_atom": 299}, "measured": ["Measured at an unlisted temperature: a = 8.830 Å, b = 9.692 Å, c = 10.579 Å, α = 97.81°, β = 111.19° and γ = 105.25° (Acta Crystallographica C, 1999; COD 2009036). The relaxed volume is 5.5% smaller. In the measured cell, the relaxed fractional coordinates put every atom but H within 0.26 Å of its measured place, and every H within 0.43 Å. A measured place of H is often rough, above all where it was found with X-rays, which hardly see H and put it too near the atom that it is bonded to."], "notes_on_the_results": {"notes": ["DFT reaches this structure both by itself and after a learned potential has taken the relaxation's first steps. No distortion of lower symmetry was looked for, except any that an order of spins or orbitals brings, so the crystal may be unstable against one.", "Its volume ends 6% smaller than in the measured structure from which it began. The calculation leaves out thermal and zero-point expansion.", "The strongest bonds, judged by their lengths, form separate CdC₂₂O₆N₁₀H₃₀S₂Cl₂ groups, and the shortest contact between those is H–H at 2.20 Å. Between atoms other than H it is C–O at 2.86 Å.", "The formation energy is relative to hcp Cd, graphite, O₂ molecules, N₂ molecules, H₂ molecules, orthorhombic S₈ and Cl₂ molecules.", "No moments survive from a start with parallel spins.", "The band gap is indirect, from the zone-boundary point k = (0.5, 0, −0.5) to the zone-boundary point k = (0, 0, 0.5). The least direct gap lies at a point near k = (−0.21, 0.31, 0.45). Here k is in the reciprocal axes of the conventional cell.", "In our tests on crystals of molecules, so narrow a gap in r²SCAN+rVV10 was typically 25 to 40% narrower than HSE06's, which may itself be too narrow."]}, "run_times": {"relaxation_and_ground_state": ["The learned potential PET-MAD, first guess at the structure, which DFT may not use (73 atoms): 76 s on 4 vCPUs (AMD EPYC).", "r²SCAN+rVV10 single point, 2 runs (73 atoms, 12 k-points, spin-polarised): 16 to 17 s each on 16 vCPUs (AMD EPYC).", "r²SCAN+rVV10 relaxation, 4 runs (73 atoms): from 13 s (12 k-points, 3 steps) to 41 s (12 k-points, 15 steps) on 16 vCPUs (AMD EPYC), summing to 2.1 min.", "r²SCAN+rVV10 single point with band energies, 3 runs (73 atoms, 18 k-points): from 12 s (bands at 15 k-points) to 29 s (bands at 59 k-points) on 16 vCPUs (AMD EPYC), summing to 68 s.", "Together these used 66 vCPU-minutes."]}}